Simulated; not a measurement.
{"formula": "YbNi2P2", "space_group": "I4/mmm", "property": "optical response and colour of a metal", "method": {"name": "r²SCAN", "program": "dft", "known_error": "In our tests on 21 metals, its reflectance near 633 nm missed the measured one by 4 percentage points in the median, but by 19 to 28 in copper, TiN and AuAl₂, and in an earlier test by 38 in VN."}, "notes": ["The spectrum is that of independent particles, without local fields or spin–orbit coupling. The free electrons' damping isn't calculated, but taken as 0.1 eV. The transitions between bands are smeared by 0.1 eV, and their lifetimes, which would smooth peaks and dips, are left out.", "A reflectance is a flat surface's at normal incidence, and the colour is that of its mirror reflection in daylight. They and ε are means over polarisations. The film is free-standing and has that mean ε, and the sunlight is AM1.5G. The sphere is far smaller than the wavelength, and a value for a range is a mean over photon energy.", "Correlation, which makes the electrons of a narrow f band heavier, is left out, so the real plasma energies are probably lower. r²SCAN misplaces the f levels of Yb, so the transitions from or to them are unreliable.", "The lowest plasmon is taken as the first energy at which ε₁ rises through zero with an ε₂ under 2, or under 5 if that zero is sharp. The strongest peak of energy loss can lie far higher. Over 8 eV ε₁ often grazes zero, so the plasmon can be many eV wide, and another zero could have counted. Its energy hasn't been tested against measurement.", "The remaining notes are on the crystal's structure and ground state.", "r²SCAN binds trivalent Yb too weakly, by about 0.6 eV for each Yb atom beyond its usual error, and divalent YbCl₂ by 0.4, in our tests against measurement. It also puts Yb's filled 4f levels too high, which narrows the gap of a compound of divalent Yb or closes it."], "caution": "The crystal's structure or ground state is in some doubt; see the notes after the results.", "structure": {"cell": {"a": 3.835, "c": 9.323}, "sites": [["Yb", "2a", 0, 0, 0], ["Ni", "4d", 0, 0.5, 0.25], ["P", "4e", 0, 0, 0.3775]], "relaxed_in": "r²SCAN", "starting_structure": "a calculated one from the Materials Project"}, "values": {"unscreened_plasma_energy_of_free_electrons_eV": 4.29, "least_unscreened_plasma_energy_over_polarisations_eV": 3.95, "polarisation_of_plasmon_and_onset": "along c", "lowest_plasmon_eV": 17.75, "interband_onset_eV": null, "reflectance_percent": {"450 nm": 39, "550 nm": 42, "633 nm": 48, "650 nm": 48}, "permittivity_at_633_nm": {"ε1": 0.05, "ε2": 15}, "interband_ε2": {"0.5 eV": 38, "0.75 eV": 39, "1 eV": 25, "1.25 eV": 17, "1.5 eV": 14, "2 eV": 14, "3 eV": 9.9, "5 eV": 7.6}, "colour_CIELAB": {"L*": 72, "a*": 3, "b*": 5, "C*": 6}, "sunlight_absorbed_by_an_opaque_piece_percent": 48, "daylight_through_a_10_nm_film_percent": 37, "width_of_hyperbolic_range_eV": 0.0, "absorption_of_a_small_sphere_in_water_um2_per_um3": {"400 to 700 nm": 18, "700 to 1350 nm": 8.0}, "mean_interband_ε2_from_800_to_2500_nm": 26}, "ground_state": {"method": "r²SCAN", "program": "dft", "energy_above_hull_meV_per_atom": 0, "magnetic_order": "none"}, "notes_on_the_results": {"notes": ["The free electrons' plasma energy is 4.29 eV (3.9 across c and 4.9 along c). The plasmon is given for light polarised along c, where the crystal conducts best. That polarisation's ε₁ first rises through zero at 2.65 eV, but with an ε₂ of 9.3 that is too damped to count as a plasmon. The lowest zero that is sharp, or has little loss, is the plasmon at 17.75 eV.", "Up to 8 eV, the mean ε₂ of the transitions between bands has a local peak of 8.3 at 5.8 eV. For light polarised along c, the ε₂ of the transitions between bands is already over 1 at 0.3 eV, the lowest energy that is looked at, so no onset is given. A clear window, in which it stays under 1 just above the plasmon, is looked for only where the plasmon lies under 5 eV.", "At 633 nm, by axis, ε is 2.4 + 13i across c and −4.7 + 18i along c. Depending on the polarisation, it reflects 44% across c and 57% along c, a contrast of 14 points by the unrounded values.", "Between 0.5 and 5 eV, a small sphere of it in water absorbs with its most prominent peak at 1.48 eV, where its cross-section for each volume is 12 μm² per μm³ and ε is −0.96 + 11i for the polarisation that absorbs most. By 5 eV that cross-section has risen further, to 50. The sphere's plasmon needs ε₁ near −3.5 and a small ε₂.", "From 1.51 eV to 2.64 eV, ε₁ is negative for one polarisation and positive for another, and that is the widest of several such stretches. But to count as hyperbolic it has to be larger in size than ε₂ in both, and no such range is 0.05 eV wide. Within that stretch it comes nearest at 2.20 eV, where ε is 3.3 + 10i across c and −3.7 + 12i along c.", "The remaining notes are on the crystal's structure and ground state.", "One compound that might be among its lowest competing phases, Yb₂Ni₇P₄ (structure by analogy, space group Pmn2_1, with 26 atoms in its primitive cell), went uncalculated, so the energy above the hull may be too low.", "Spin–orbit coupling takes the ground state's density of states at the Fermi level from 0.54 to 0.80 per eV per atom. So large a change may come from a sharp peak, and is then unreliable."]}, "run_times": {"this_property": ["r²SCAN single point with independent-particle optics (5 atoms, 864 k-points, 37 empty bands): 3.7 min on 4 vCPUs (AMD EPYC)."]}}